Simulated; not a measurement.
{"formula": "EuSbO2I", "space_group": "Cmcm", "property": "Mössbauer parameters", "of": {"nucleus": "121Sb"}, "method": {"name": "r²SCAN", "program": "dft", "known_error": "In our tests its isomer shifts missed 16 measured ones by 0.5 mm/s on average, and its quadrupole couplings missed 83 measured ones of various elements, three of them Sb's, by 10% in the median."}, "notes": ["The parameters are for atoms at rest. Velocities are for the γ ray of 37.13 keV. The coupling is eQVzz, for the ground level's tabulated quadrupole moment Q of −543 mb (Stone, IAEA, INDC(NDS)-0833, 2021).", "The hyperfine field rests on the calculated magnetic order, leaves out its orbital and dipolar parts, and isn't given as a value. At Sb in Pd₂MnSb it was 15% too large (Phys. Rev. C 13, OSTI 7362589).", "The isomer shift is against InSb, from the density at the nucleus by a straight line that is fitted to the measured shifts of 16 sites. In our tests that line put InSb itself at +0.47 mm/s, and not at zero. How well it ranks similar crystals hasn't been tested.", "Spin–orbit coupling is left out, which can move the gradients at and beside Eu, Sb and I. In our tests it moved some heavy elements' by next to nothing, and Bi's in Bi₂Se₃ by over half.", "The gradients are those of the magnetic state, whose order, uneven filling of the orbitals or slight distortion can give a site a gradient or an asymmetry that the structure's symmetry forbids.", "The remaining notes are on the crystal's structure and ground state.", "r²SCAN can make the volume of a compound of divalent Eu 5% too small.", "r²SCAN puts europium's filled 4f states too high, so the real gap may be much wider than r²SCAN's.", "The ground state's two gaps alone don't show whether spin–orbit coupling has inverted the bands.", "With spin–orbit coupling a gap in r²SCAN is usually too narrow, unless the bands are inverted, so it needn't be nearer the real one than the gap without.", "r²SCAN can choose the wrong magnetic order, or give one to a crystal that really has none."], "caution": "The crystal's structure or ground state is in some doubt; see the notes after the results.", "values": {"sites": {"Sb": {"isomer_shift_mm_per_s": -4.36, "quadrupole_coupling_mm_per_s": 11.15, "Vzz_1e21_V_per_m2": -25.4, "asymmetry": 0.19, "Vzz_axis": "along b", "contact_hyperfine_field_T": null}}}, "structure": {"cell": {"a": 5.788, "b": 13.616, "c": 5.554}, "sites": [["Eu", "4c", 0, 0.1003, 0.25], ["Sb", "4c", 0, 0.4313, 0.25], ["O", "8e", 0.2768, 0, 0], ["I", "4c", 0, 0.7555, 0.25]], "relaxed_in": "r²SCAN", "starting_structure": "a calculated one, made by putting other elements into a structure from the Materials Project or the Crystallography Open Database and relaxing it with the learned potential PET-OMat"}, "ground_state": {"method": "r²SCAN", "program": "dft", "energy_above_hull_meV_per_atom": 0, "magnetic_order": "ferromagnetic"}, "notes_on_the_results": {"notes": ["At Sb the calculation gives a contact hyperfine field of +3.6 T, counted as positive along the crystal's net spin moment.", "By Löwdin's projections, Sb's valence shell holds 1.68 s and 1.94 p electrons, of which the p orbital along the axis of Vzz holds 0.85 electrons, and the two across it 0.54 each on average. These counts move charge from anions to cations, so they compare only between sites with like neighbours, and to about 0.03 electron. In our tests such counts followed large changes of a gradient, but not always those of about 10%. In a few test crystals an s electron was worth about −19 mm/s of shift, and a p electron +1.", "The remaining notes are on the crystal's structure and ground state.", "Going by its formulas, the lowest mixture of competing phases holds more trivalent Eu than the crystal does. r²SCAN binds that ion too weakly, and so puts the crystal too low against that mixture."]}, "run_times": {"this_property": ["r²SCAN single point with electric field gradients (10 atoms, 240 k-points, spin-polarised): 27 s on 16 vCPUs (Intel Xeon).", "r²SCAN single point (10 atoms, 240 k-points, spin-polarised): 45 s on 16 vCPUs (Intel Xeon).", "Together these used 19 vCPU-minutes."]}}